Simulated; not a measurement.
{"formula": "Zr2ON2", "space_group": "P1", "property": "effective masses", "method": {"name": "r²SCAN without spin–orbit coupling or phonons, as the bare bands' conductivity masses, averaged over each edge's carriers at 300 K", "program": "The DFT code and BoltzTraP2 26.3.1", "known_error": "In our tests against HSE06 with spin–orbit coupling, r²SCAN's mean masses were 8% off for the electrons of 12 semiconductors and 13% off for the holes of nine, which were mostly too light."}, "notes": ["A carrier's mass is the harmonic mean over directions.", "The distance to the next band is the least at one k-point, among the states within 0.1 eV of the edge.", "Coordinates of k are in the reciprocal axes of the conventional cell.", "The remaining notes are on the crystal's structure and ground state.", "The gap in r²SCAN is typically 20 to 30% too narrow, by our tests."], "caution": "The crystal's structure or ground state is in some doubt; see the notes after the results.", "structure": {"cell": {"a": 8.777, "b": 8.783, "c": 8.789, "alpha": 109.38, "beta": 109.43, "gamma": 109.51}, "sites": [["Zr", "1a", 0, 0, 0], ["Zr", "1a", 0.0045, 0.5059, 0.4982], ["Zr", "1a", 0.0389, 0.284, 0.8259], ["Zr", "1a", 0.2165, 0.2504, 0.5342], ["Zr", "1a", 0.2356, 0.528, 0.28], ["Zr", "1a", 0.2524, 0.033, 0.7738], ["Zr", "1a", 0.2788, 0.8145, 0.0362], ["Zr", "1a", 0.4595, 0.7838, 0.7505], ["Zr", "1a", 0.4928, 0.5643, 0.0686], ["Zr", "1a", 0.5045, 0.0693, 0.5698], ["Zr", "1a", 0.5451, 0.2808, 0.3187], ["Zr", "1a", 0.7281, 0.7543, 0.5355], ["Zr", "1a", 0.7534, 0.0342, 0.2857], ["Zr", "1a", 0.765, 0.5344, 0.7858], ["Zr", "1a", 0.7864, 0.3156, 0.0325], ["Zr", "1a", 0.9705, 0.7929, 0.2544], ["O", "1a", 0.2855, 0.088, 0.0628], ["O", "1a", 0.4748, 0.4826, 0.2684], ["O", "1a", 0.4808, 0.3074, 0.5493], ["O", "1a", 0.4972, 0.8059, 0.5153], ["O", "1a", 0.5308, 0.7949, 0.0109], ["O", "1a", 0.7047, 0.5231, 0.0072], ["O", "1a", 0.7146, 0.7735, 0.8002], ["O", "1a", 0.9772, 0.2684, 0.5546], ["N", "1a", 0.0137, 0.2646, 0.058], ["N", "1a", 0.0208, 0.7631, 0.0198], ["N", "1a", 0.0238, 0.5799, 0.2955], ["N", "1a", 0.209, 0.7629, 0.7582], ["N", "1a", 0.2214, 0.9907, 0.5118], ["N", "1a", 0.2486, 0.5721, 0.0511], ["N", "1a", 0.2656, 0.5014, 0.5235], ["N", "1a", 0.2993, 0.3081, 0.8178], ["N", "1a", 0.5105, 0.0217, 0.3166], ["N", "1a", 0.5245, 0.0633, 0.8266], ["N", "1a", 0.7385, 0.2603, 0.2403], ["N", "1a", 0.7569, 0.8008, 0.3243], ["N", "1a", 0.787, 0.3001, 0.7701], ["N", "1a", 0.7911, 0.5463, 0.5565], ["N", "1a", 0.9779, 0.9986, 0.7421], ["N", "1a", 0.9891, 0.0496, 0.2523]], "relaxed_in": "r²SCAN", "starting_structure": "a calculated one from the Materials Project"}, "values": {"electron_mass_mₑ": 0.73, "electron_masses_by_direction_mₑ": {"at 6° from [110]": 0.64, "at 10° from the normal to the ab plane": 0.74, "at 11° from [1−10]": 0.82}, "electron_density_of_states_mass_mₑ": 0.72, "effective_density_of_conduction_states_at_300_K_per_cm3": 1.5e+19, "conduction_bottom_at": "Γ", "distance_to_the_next_conduction_band_eV": 0.63, "hole_mass_mₑ": 1.7, "hole_masses_by_direction_mₑ": {"at 14° from [110]": 1.0, "at 8° from [011]": 2.0, "at 16° from [101]": 3.9}, "hole_density_of_states_mass_mₑ": 2.0, "effective_density_of_valence_states_at_300_K_per_cm3": 7.3e+19, "valence_top_at": "zone-boundary point k = (−0.5, 0.5, 0.5)", "distance_to_the_next_valence_band_eV": 0.05}, "ground_state": {"method": "r²SCAN", "program": "dft", "energy_above_hull_meV_per_atom": 6, "magnetic_order": "none"}, "notes_on_the_results": {"notes": ["The remaining notes are on the crystal's structure and ground state.", "The crystal lies 6 meV per atom above another structure of this formula, one from the Materials Project in space group P1 too but with its atoms arranged differently."]}, "run_times": {"this_property": ["r²SCAN single point with band energies, 5 runs (40 atoms, 3×3×3 k-mesh): from 43 s (bands at 63 k-points) to 4.4 min (bands at 267 k-points) on 16 vCPUs, summing to 12 min.", "BoltzTraP2, band interpolation and Boltzmann transport (40 atoms, 6 bands, 588 irreducible k-points): 5 s on 4 vCPUs (AMD EPYC).", "Together these used 3.2 vCPU-hours."]}}